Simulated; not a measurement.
{"formula": "Ra2CaWO6", "space_group": "Fm-3m", "property": "refractive index and optical absorption", "method": {"name": "r²SCAN by independent particles, moved to HSE06's gap, without excitons, local fields, phonons or spin–orbit coupling", "program": "dft", "known_error": "In our tests on 54 crystals with direct gaps over 1.2 eV, it missed the refractive index measured below the gap by 3% on average, while Abbe numbers were about a quarter too high, and absorption near the edge was often only half the measured."}, "notes": ["If p, d or f levels of W form a band edge, spin–orbit coupling mixes them, which can brighten a weak or forbidden transition, though not one that parity forbids.", "The onsets share the error of HSE06's gap. In our tests on 35 oxides of early transition metals to which it gave over 4 eV, HSE06's gap was always wider than the measured one, mostly an edge of absorption, by 1.0 eV on average.", "The remaining notes are on the crystal's structure and ground state.", "Nearly all the compounds of Ra from which the hull is built are copies of like elements' compounds, so a missing competing phase is likelier than usual.", "In a wide-gap oxide of Ti, V, Nb, Ta, Mo or W, the gap in r²SCAN is typically 0 to 15% below the measured edge of absorption, by our tests."], "structure": {"cell": {"a": 8.503}, "sites": [["Ra", "8c", 0.25, 0.25, 0.25], ["Ca", "4a", 0, 0, 0], ["W", "4b", 0.5, 0.5, 0.5], ["O", "24e", 0.2728, 0, 0]], "relaxed_in": "r²SCAN", "starting_structure": "a guess, made by putting other elements into another crystal's structure, with its cell estimated from like compounds, by learned potentials and a fit to DFT's volumes"}, "values": {"refractive_index_at_long_wavelengths": 2.06, "electronic_permittivity": 4.25, "refractive_index_at_589_nm": 2.11, "abbe_number": 29, "onset_of_direct_absorption_at_1_per_μm_eV": 4.7, "onset_above_band_gap_eV": 0.43, "onset_of_direct_absorption_at_10_per_μm_eV": 4.79, "direct_absorption_at_589_nm_per_μm": 0, "efficiency_of_an_ideal_solar_cell_0.5_μm_thick_by_direct_absorption_percent": 0.0}, "ground_state": {"method": "r²SCAN", "program": "dft", "energy_above_hull_meV_per_atom": 0, "magnetic_order": "none"}, "notes_on_the_results": {"notes": ["Every transition is moved up by 1.00 eV, which makes the least direct gap 4.29 eV, as in HSE06. The band gap in HSE06 is 4.27 eV, and without phonons nothing is absorbed between the two.", "The transition across r²SCAN's least direct gap, at X, is forbidden or nearly so: its Kane energy 2|p|²/m is under 0.01 eV. The first transition at that point whose mean Kane energy is 1 eV or more lies 0.47 eV higher.", "Direct absorption that is under 1 per μm, but can still matter in a thick piece, begins at the least direct gap of 4.29 eV.", "Up to 11 eV, the mean ε₂, smoothed by 0.1 eV, has peaks of 7.8 at 6.0 eV and 5.3 at 9.9 eV."]}, "run_times": {"this_property": ["HSE06 single point with band energies (10 atoms, 3×3×3 k-mesh, bands at 3 k-points): 12 s on 16 vCPUs (Intel Xeon).", "r²SCAN single point with independent-particle optics, 2 runs (10 atoms, 5×5×5 k-mesh): 10 s (1 k-point for the optics, 37 empty bands) and 77 s (53 empty bands, k·p interpolation between the k-points) on 4 vCPUs (Intel Xeon).", "Together these used 9.0 vCPU-minutes."]}}